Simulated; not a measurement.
{"material": "V₂AlC on 6H-SiC(0001)", "family": "contacts to silicon carbide", "design": {"semiconductor": "6H-SiC", "face": "(0001)", "contact": "V2AlC"}, "name": "V₂AlC on 6H-SiC(0001)", "semiconductor": "6H-SiC", "semiconductor_face": "(0001)", "contact": "V2AlC", "contact_structure": "MAX phase", "contact_space_group": "P6_3/mmc", "spin": "none, so any magnetic order is left out", "terminating_element": null, "segregated_element": null, "method": "Periodic cells of alternating semiconductor and contact, each with two interfaces and its own orientation of the contact, which takes the strain. The learned potential PET-MAD chose each cell's endings and arrangement. Our DFT code then relaxed all but the semiconductor's middle in r²SCAN (PAW, 480 eV). A barrier joins r²SCAN's Fermi level to the bulk's HSE06 band edges through the electrostatic potential in that middle, with spin–orbit coupling in the valence edge. It is the named face's, and the interface energy is the mean of that face's and the opposite one's. The interface energy is against the bulk semiconductor and the strained contact, whose strain energy is the learned potential's, at the chemical potentials given, which are in the middle of any range that is left free, and against the pure element for any added atoms. That with no reservoir has each cell at the potentials that favour it least, of those that the two crystals allow. A relaxation has settled once its forces are under 0.12 eV/Å and the next step promises under 0.03 eV, or once they are under 0.35 eV/Å and two steps have gained under 0.03 eV.", "check_against_measurements": {"summary": "This method failed its comparison with measurements on such contacts. Against 8 published barriers of cleanly laid or reacted contacts on bare 6H-SiC, it was 0.39 eV off (root mean square), and 0.18 eV too high on average. Seven more, on oxygen-covered 3C-SiC, were 0.71 eV too low. Over all 15, the difference between two contacts was 0.51 eV off, which is worse than the 0.41 eV of predicting none, and had the right sign in only 12 of 23 pairs that differ by 0.2 eV or more. Most compounds, and interface energies, are unchecked. The calculated gaps are 0.11 to 0.14 eV under the measured ones in Hara's thesis (Kyoto University). So these values are this method's, and aren't known to be a real contact's.", "properties": {}}, "notes": ["with one cell, the barrier is that of the arrangement found, and another search could give a different one", "on this polar face the barrier is rough, as the potential's slope in the semiconductor's middle is followed in a straight line to the face", "every interface is clean and at 0 K; the search lets the outer 3 to 4 Å of each crystal mix, which for a reactive metal can take up most or all of the contact, as that may be only 11 Å thick", "the search is short and can miss the lowest arrangement, and the barriers have no image lowering or band bending", "the k-mesh is shifted to leave out the zone's centre, so states at a band's very edge aren't sampled; a negative barrier means that the Fermi level lies in the band, and its size is rough", "VASP supplied the band edges' small steps from the k-mesh to the true extrema, and the spin–orbit shift", "the search could add or remove outer atoms, so the element that meets the contact needn't be the one that usually ends this face"], "electron_barrier_eV": 0.12, "hole_barrier_eV": 2.79, "hse06_band_gap_eV": 2.91, "interface_energy_J_per_m2": 0.14, "interface_energy_with_no_reservoir_J_per_m2": 1.52, "values_are": "means over the cells", "cells_without_a_result": 0, "barrier_standard_error_eV": 0.27, "barrier_standard_error_is": "from the 0.27 eV by which such a contact's cells usually scatter", "chemical_potentials_against_the_elements_eV": {"Si": -0.36, "C": -0.36, "V": -0.53, "Al": -1.06}, "cells": [{"contact_face": "(0001)", "contact_strains_percent": [6.7, 6.7], "area_angstrom2": 24.6, "formula": "C33Al6Si27V18", "electron_barrier_eV": 0.12, "hole_barrier_eV": 2.79, "interface_energy_J_per_m2": 0.14, "rough_electron_barrier_at_the_opposite_face_eV": 0.76, "k_mesh": [6, 6, 1], "largest_force_eV_per_angstrom": 0.092, "relaxation_settled": true, "thickest_mixed_layer_angstrom": 0.0, "contact_atoms": 33, "contact_atoms_over_3.6_angstrom_from_the_semiconductors": 21, "structure_from_the_learned_potential": {"lattice_angstrom": [[0.0, 5.329, 0.0], [-4.615, -2.664, 0.0], [1.533, 0.887, 38.588]], "species": ["V", "V", "V", "C", "C", "C", "V", "V", "V", "Si", "Si", "Si", "C", "C", "C", "Si", "Si", "Si", "C", "C", "C", "Si", "Si", "Si", "C", "C", "C", "Si", "Si", "Si", "C", "C", "C", "Si", "Si", "Si", "C", "C", "C", "Si", "Si", "Si", "C", "C", "C", "Si", "Si", "Si", "C", "C", "C", "Si", "Si", "Si", "C", "C", "C", "Si", "Si", "Si", "V", "V", "V", "C", "C", "C", "V", "V", "V", "Al", "Al", "Al", "V", "V", "V", "C", "C", "C", "V", "V", "V", "Al", "Al", "Al"], "cartesian_positions_angstrom": [[-1.535, -0.893, -13.599], [-3.074, 1.771, -13.599], [-4.612, -0.893, -13.599], [-4.612, -2.669, -12.587], [-1.535, 2.66, -12.587], [-3.073, -0.004, -12.587], [-4.61, 0.883, -11.508], [-3.072, 3.547, -11.508], [-1.533, 0.883, -11.508], [-4.614, -0.889, -9.727], [-3.076, 1.774, -9.727], [-1.538, -0.889, -9.727], [-4.615, -0.889, -7.866], [-3.077, 1.775, -7.866], [-1.538, -0.889, -7.866], [-4.615, -2.666, -7.231], [-1.539, 2.663, -7.231], [-3.077, -0.001, -7.231], [-3.078, 0.0, -5.349], [-0.001, -0.0, -5.349], [-1.539, 2.664, -5.349], [-0.0, 1.776, -4.712], [-1.539, 4.441, -4.712], [-3.077, 1.776, -4.712], [0.0, 1.776, -2.831], [-1.538, 4.441, -2.831], [-3.077, 1.776, -2.831], [-1.538, 0.888, -2.204], [-3.077, -1.776, -2.204], [0.0, 3.553, -2.204], [-1.538, 0.888, -0.317], [-3.077, -1.776, -0.317], [0.0, 3.553, -0.317], [-3.077, 0.0, 0.314], [0.0, 0.0, 0.314], [-1.538, 2.664, 0.314], [-3.077, 0.0, 2.206], [0.0, 0.0, 2.206], [-1.538, 2.664, 2.206], [-1.538, 0.888, 2.831], [-3.077, -1.776, 2.831], [0.0, 3.553, 2.831], [-1.538, 0.888, 4.728], [-3.077, -1.776, 4.728], [0.0, 3.553, 4.728], [-0.0, 1.777, 5.342], [-1.538, 4.441, 5.342], [-3.077, 1.777, 5.342], [-3.076, 1.778, 7.247], [-4.614, -0.887, 7.247], [-1.538, 4.442, 7.248], [-1.538, 2.666, 7.859], [-3.076, 0.002, 7.859], [-4.615, 2.666, 7.859], [-1.541, 2.667, 9.773], [-0.003, 5.331, 9.773], [-3.079, 0.002, 9.773], [-4.617, -0.887, 10.368], [-1.541, 4.442, 10.368], [-3.079, 1.778, 10.368], [-4.617, 2.668, 12.229], [-3.079, 0.003, 12.229], [-1.54, 2.668, 12.229], [-1.539, 0.892, 13.292], [-3.078, 3.556, 13.292], [-4.616, 0.892, 13.292], [-4.614, -0.885, 14.301], [-3.076, 1.779, 14.301], [-1.538, 4.444, 14.301], [-3.08, 0.004, 16.465], [-4.618, 2.669, 16.465], [-1.541, 2.669, 16.465], [-4.618, -0.889, 18.613], [-1.542, 4.44, 18.613], [-3.08, 1.776, 18.613], [-0.004, 3.554, 19.647], [-1.543, 0.889, 19.647], [-3.081, 3.554, 19.647], [-3.08, 0.0, 20.677], [-4.618, 2.665, 20.677], [-1.541, 2.665, 20.677], [-4.619, -0.889, 22.833], [-1.542, 4.44, 22.833], [-3.08, 1.775, 22.833]]}, "structure_relaxed_in_r2scan": {"lattice_angstrom": [[0.0, 5.329, 0.0], [-4.615, -2.664, 0.0], [1.537, 0.889, 38.422]], "species": ["V", "V", "V", "C", "C", "C", "V", "V", "V", "Si", "Si", "Si", "C", "C", "C", "Si", "Si", "Si", "C", "C", "C", "Si", "Si", "Si", "C", "C", "C", "Si", "Si", "Si", "C", "C", "C", "Si", "Si", "Si", "C", "C", "C", "Si", "Si", "Si", "C", "C", "C", "Si", "Si", "Si", "C", "C", "C", "Si", "Si", "Si", "C", "C", "C", "Si", "Si", "Si", "V", "V", "V", "C", "C", "C", "V", "V", "V", "Al", "Al", "Al", "V", "V", "V", "C", "C", "C", "V", "V", "V", "Al", "Al", "Al"], "cartesian_positions_angstrom": [[-1.542, -0.887, -13.619], [-3.08, 1.778, -13.619], [-4.618, -0.887, -13.619], [-4.618, -2.664, -12.582], [-1.541, 2.665, -12.582], [-3.079, 0.001, -12.582], [-4.62, 0.891, -11.504], [-3.081, 3.555, -11.504], [-1.543, 0.89, -11.504], [-4.612, -0.89, -9.746], [-3.074, 1.774, -9.746], [-1.536, -0.89, -9.746], [-4.614, -0.889, -7.864], [-3.076, 1.776, -7.864], [-1.537, -0.889, -7.864], [-4.614, -2.665, -7.24], [-1.537, 2.664, -7.24], [-3.075, -0.001, -7.24], [-3.076, -0.001, -5.344], [0.001, -0.0, -5.344], [-1.538, 2.664, -5.344], [0.0, 1.776, -4.72], [-1.538, 4.44, -4.72], [-3.076, 1.776, -4.72], [0.0, 1.776, -2.831], [-1.538, 4.441, -2.831], [-3.077, 1.776, -2.831], [-1.538, 0.888, -2.204], [-3.077, -1.776, -2.204], [0.0, 3.553, -2.204], [-1.538, 0.888, -0.317], [-3.077, -1.776, -0.317], [0.0, 3.553, -0.317], [-3.077, 0.0, 0.314], [0.0, 0.0, 0.314], [-1.538, 2.664, 0.314], [-3.077, 0.0, 2.206], [0.0, 0.0, 2.206], [-1.538, 2.664, 2.206], [-1.538, 0.888, 2.831], [-3.077, -1.776, 2.831], [0.0, 3.553, 2.831], [-1.538, 0.888, 4.725], [-3.076, -1.776, 4.725], [0.0, 3.553, 4.725], [0.0, 1.776, 5.347], [-1.538, 4.441, 5.347], [-3.076, 1.776, 5.347], [-3.077, 1.777, 7.244], [-4.615, -0.887, 7.244], [-1.539, 4.442, 7.244], [-1.539, 2.666, 7.868], [-3.077, 0.001, 7.868], [-4.615, 2.665, 7.868], [-1.539, 2.665, 9.76], [-0.001, 5.33, 9.76], [-3.077, 0.001, 9.76], [-4.616, -0.888, 10.393], [-1.539, 4.442, 10.393], [-3.077, 1.777, 10.393], [-4.614, 2.664, 12.281], [-3.076, -0.0, 12.281], [-1.537, 2.664, 12.281], [-1.54, 0.89, 13.352], [-3.079, 3.554, 13.352], [-4.617, 0.89, 13.352], [-4.618, -0.886, 14.358], [-3.08, 1.778, 14.358], [-1.542, 4.443, 14.358], [-3.079, 0.001, 16.454], [-4.617, 2.666, 16.454], [-1.541, 2.666, 16.454], [-4.617, -0.887, 18.55], [-1.54, 4.442, 18.55], [-3.079, 1.777, 18.55], [-0.003, 3.554, 19.58], [-1.541, 0.89, 19.58], [-3.08, 3.554, 19.58], [-3.08, 0.002, 20.604], [-4.618, 2.666, 20.604], [-1.542, 2.666, 20.604], [-4.62, -0.886, 22.713], [-1.543, 4.443, 22.713], [-3.082, 1.779, 22.713]]}}], "notes_on_the_results": {"notes": ["the search could add or remove atoms at the chemical potentials given, as if from a reservoir, and the interface energy includes what that gained; had the two crystals been their only source, with pure elements left over, the same cells would give 1.52 J/m², or less if those elements reacted in turn"]}, "run_times": ["structure search with the learned potential PET-MAD, 3 runs (84 to 261 atoms): 497 to 1,165 s each on 16 vCPUs (AMD EPYC).", "r²SCAN relaxation in our DFT code (84 atoms): 117 s on 16 vCPUs (AMD EPYC).", "r²SCAN single point in our DFT code (84 atoms): 182 s on 16 vCPUs (AMD EPYC)."]}